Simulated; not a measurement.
{"formula": "SrCoGa3", "space_group": "P6_3/mmc", "property": "magnetic ground state among collinear orders", "method": {"name": "r²SCAN", "program": "dft", "known_error": "On metals of V to Ni other than oxides and halides in our tests, it told rightly whether a magnet has a net moment or is an antiferromagnet in 82 of 96, made strong magnets' net moments 14% too large on average, and gave moments to 13 of 22 that have no magnetic order. Its competing phases and elements may have used any of our builds. Put on one zero, their energies agreed within 0.13 meV per atom in nine of ten, but about one magnetic run in fifty ended in another state."}, "notes": ["The moments are spins alone, and a site's is that within a sphere whose radius is about 0.4 of its atom's shortest bond.", "The polarisation is averaged over about 0.1 eV.", "r²SCAN puts the magnetic metals Cr, Fe and Co too low in energy beside many of their compounds, so one that has been made can seem unstable, most of all where that element is among its competing phases."], "caution": "Some of these results are doubtful; see the notes after them.", "values": {"magnetic_order": "ferromagnetic", "kind_of_order_is_decided_in_this_method": false, "net_moment_μB_per_formula_unit": 0.06, "magnetisation_T": 0.007, "site_moments_μB": {"Co": 0.09}, "spin_polarisation_at_fermi_level_percent": 39, "list_of_orders": [{"order": "parallel spins", "energy_meV_per_magnetic_atom": 0}, {"order": "no moments", "energy_meV_per_magnetic_atom": 0.2}]}, "structure": {"cell": {"a": 6.45, "c": 10.614}, "sites": [["Sr", "2a", 0, 0, 0], ["Sr", "2c", "1/3", "2/3", 0.25], ["Co", "4f", "1/3", "2/3", 0.6209], ["Ga", "6g", 0.5, 0, 0], ["Ga", "6h", 0.8477, 0.6954, 0.25]], "relaxed_in": "r²SCAN", "starting_structure": "a calculated one from the Alexandria database"}, "ground_state": {"method": "r²SCAN", "program": "dft", "energy_above_hull_meV_per_atom": 96}, "notes_on_the_results": {"notes": ["By their coarse meshes of k-points, the list's energies can be several meV off.", "The magnetic order is undecided, since the lowest states are too close to rank with confidence. The values are for one of them. DFT often gives a metal weak moments that the real one lacks, so this one's may not be real.", "This is the lowest state found from seven collinear starts. The list's distances and energies, per Co, are from rougher runs with fewer k-points, on the structure relaxed from parallel spins. With the full k-points, and relaxed only where that promised a gain, the best other state lies 0.1 meV per Co higher."]}}